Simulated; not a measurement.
{"material": "amorphous Zr₅₆Ti₃₃Si₁₁", "nominal_atomic_percent": {"Si": 11.0, "Ti": 33.0, "Zr": 56.0}, "how_its_cells_were_made": "The learned potential PET-MAD-S 1.6 cooled 6 melts of about 100 atoms (starting temperature 2200 to 2500 K) at 24 to 28 K/ps, with its pressure corrected to DFT's, to 45% of their starting temperature, and then to 300 K in a few ps. VASP, in r²SCAN at one k-point, without spin, then relaxed each glass's atoms and volume at 0 K. So fast a quench leaves more disorder than a real glass has, and the composition may really crystallise or unmix.", "cell": "Number 4 of 6. One cell's values scatter about the glass's.", "atoms_in_the_cell": {"Si": 11, "Ti": 33, "Zr": 56}, "structure": {"method": "A learned potential's quench, relaxed in r²SCAN by VASP.", "cubic_cell_side_angstrom": 12.646, "positions_angstrom": {"Si": [[7.92, 1.96, 12.06], [2.21, 6.61, 1.0], [10.93, 12.26, 10.76], [5.79, 5.24, 11.67], [6.21, 2.0, 6.56], [4.11, 2.12, 0.18], [1.99, 1.95, 6.33], [5.2, 10.6, 6.25], [2.02, 5.17, 8.41], [11.09, 5.34, 2.15], [8.47, 12.31, 7.76]], "Ti": [[11.6, 9.16, 4.55], [4.68, 1.18, 2.61], [8.53, 9.77, 4.37], [10.53, 3.51, 7.59], [8.96, 1.73, 6.13], [4.28, 5.41, 9.61], [12.43, 7.53, 0.4], [1.79, 1.76, 1.05], [7.27, 7.16, 12.61], [1.91, 7.3, 6.32], [3.24, 6.38, 4.19], [9.98, 8.14, 6.69], [2.08, 1.37, 3.78], [6.81, 2.39, 3.96], [7.88, 2.05, 8.67], [5.5, 8.31, 5.12], [3.46, 4.6, 12.35], [10.79, 10.68, 2.23], [7.08, 6.94, 7.07], [2.66, 0.76, 8.7], [0.47, 4.49, 0.44], [6.56, 4.41, 8.39], [4.58, 10.41, 10.4], [10.84, 0.73, 8.24], [4.94, 6.19, 1.33], [9.78, 0.15, 0.33], [9.21, 5.59, 8.01], [7.0, 8.21, 2.62], [1.51, 6.19, 10.95], [5.0, 8.58, 8.07], [7.74, 1.02, 2.03], [6.59, 6.96, 9.79], [8.29, 7.04, 4.67]], "Zr": [[8.23, 12.33, 10.43], [0.51, 6.67, 3.48], [2.04, 9.31, 12.03], [0.78, 9.25, 2.33], [10.36, 9.75, 12.05], [2.5, 7.93, 9.12], [4.37, 7.55, 11.52], [0.26, 3.61, 3.14], [11.82, 1.14, 1.96], [10.07, 7.92, 2.51], [2.69, 9.9, 4.94], [12.19, 6.24, 7.82], [4.44, 5.87, 6.73], [4.01, 0.28, 5.71], [3.8, 8.51, 2.52], [10.07, 6.48, 12.43], [9.63, 3.08, 3.59], [3.01, 10.72, 7.99], [5.23, 9.85, 0.51], [12.25, 8.3, 10.17], [10.06, 3.32, 0.56], [4.21, 3.22, 4.93], [8.31, 5.44, 2.26], [5.93, 0.04, 12.56], [8.03, 10.73, 1.45], [10.4, 11.25, 6.09], [2.34, 3.16, 10.72], [9.3, 7.8, 9.67], [11.92, 1.95, 5.47], [0.31, 11.74, 3.84], [10.87, 5.44, 5.14], [7.25, 9.6, 10.96], [0.47, 2.76, 8.45], [2.87, 12.62, 11.46], [1.39, 4.52, 5.75], [2.85, 11.58, 1.89], [6.27, 3.44, 1.08], [0.17, 11.54, 0.16], [11.62, 4.88, 10.39], [7.57, 9.74, 7.56], [5.54, 10.93, 3.34], [5.56, 2.56, 10.57], [10.06, 2.34, 10.39], [12.65, 1.62, 11.46], [0.74, 12.22, 6.72], [7.17, 12.31, 5.29], [5.71, 12.4, 8.42], [0.61, 11.34, 9.71], [10.34, 10.38, 8.84], [9.75, 12.64, 3.73], [5.87, 5.66, 3.87], [7.65, 4.32, 5.78], [0.17, 9.35, 7.15], [3.95, 3.02, 7.94], [8.24, 4.61, 10.92], [3.14, 4.05, 2.33]]}}, "density": {"method": "The volume that VASP's r²SCAN gave after the learned potential's quench.", "known_error": "Against 31 measured amorphous metals it was 3% high on average, and its root-mean-square error in a change was 9%.", "g_per_cm3": 5.75}, "resistivity": {"method": "Calculated by the Kubo–Greenwood formula, in r²SCAN without spin, by our plane-wave PAW DFT code, at 500 eV on a shifted 3×3×3 mesh. The formula's delta function is broadened to a half-width of 0.1 eV at 1/e of its height. The conductivity is averaged over the axes. The structure is VASP's relaxed one, with no thermal motion, so the temperature enters only by the Fermi function. Spin–orbit coupling, localisation beyond the cell, and a real sample's impurities, voids and surfaces are left out.", "known_error": "It narrowly missed our bar on 93 measured amorphous metals with under 40% of Mn, Fe and Co. It was about 10% low on average, and the root-mean-square error of the logarithm was 26% (32% among films), against 53% for one constant. By a split made afterwards, the 71 that are based on transition metals give 21% against 28%, with 83% of clearly different pairs in the right order, where our bar is 85%. All ten that measure over 300 µΩ cm came out at 0.4 to 0.7 of that. Only one of the 93 held nitrogen, and none was a boride or phosphide of an early transition metal.", "at_300_k_microohm_cm": 168.0, "at_other_broadenings_microohm_cm": {"0.05 eV": 173.0, "0.2 eV": 165.0, "0.4 eV": 160.0}, "notes_on_the_results": {"cautions": ["Among the checked alloys that were calculated at 100 to 200 µΩ cm, one constant did as well as this method (22%), so a small difference from another such alloy may not be real."]}}, "density_of_states": {"method": "Our sums over the same levels, in r²SCAN without spin, by our plane-wave PAW DFT code, each broadened by exp(−x²/s²) with s = 0.15 eV, and counting both spins.", "known_error": "It wasn't checked against measurements. A measured Sommerfeld coefficient is larger than the bare one, by the electrons' coupling to vibrations and spins.", "at_the_fermi_level_per_ev_and_atom": 1.1}, "run_times": ["r²SCAN ground state and Kubo–Greenwood sums in our DFT code (100 atoms): 298 s on 16 vCPUs (AMD EPYC)."]}